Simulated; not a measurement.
{"formula": "NdHg", "space_group": "Pm-3m", "property": "orbital make-up of the electronic states", "method": {"name": "r²SCAN, with Löwdin's projections of the states", "program": "our DFT code", "known_error": "In our tests on 61 crystals, our DFT code and VASP agreed within 0.05 eV on a centre and 1 point on a share nine times in ten, but another choice of orbitals often changes a share by 10 to 60% of itself, and typically moves a centre by 0.1 eV, or by 0.3 for an early metal's d and 0.7 for a metal's p."}, "notes": ["Our DFT code projects the states on free atoms' orbitals, made orthogonal by Löwdin's method, and our own script averages over energy, so counts and shares are approximate.", "A shell's centre is the mean energy of the middle 80% of its filled states, over all its element's atoms, and its marks are the means around their 10% and 90% points. Its count includes its share of the bonds, so a formally empty shell has one too.", "Energies are from the Fermi level, and states are counted down to −17 eV. A shell may have gaps between its marks, so its centre is a mean and needn't be a level. Weight in a distant band can pull a mark far out, and the centre too.", "Densities of states are of both spins, and are converged to about 5%, except beside narrow peaks and in dips. Those at the Fermi level are averaged over about 0.1 eV, so beside a steep edge they take in its tail.", "The rest of the states lies in shells that aren't named, such as most elements' outer s, or in no orbital, as between the atoms. Most metals' empty p shells aren't projected on, so their neighbours' counts and shares take in part of that weight.", "The d shell of Nd is wide enough to take in part of the neighbours' states, so its weight in the filled states and at the Fermi level can be too high.", "These states are calculated without spin–orbit coupling, which would split Hg 5d.", "The remaining notes are on the crystal's structure and ground state.", "Nd is calculated as trivalent, with its 4f electrons held in the core, so their moment and levels are left out. Its PAW file is pslibrary's, regenerated with an added f projector that was set by agreement with VASP.", "The ground state's values with spin–orbit coupling are our DFT code's without it, plus the changes that VASP finds in r²SCAN, since our DFT code can't add it with our PAW files that hold 4f electrons in the core."], "caution": "The crystal's structure or ground state is in some doubt; see the notes after the results.", "values": {"filled_shells": {"Nd 5d": {"electrons_per_atom": 2.5, "centre_eV": -1.66, "lower_mark_eV": -6.0, "upper_mark_eV": -0.1}, "Hg 5d": {"electrons_per_atom": 9.9, "centre_eV": -7.64, "lower_mark_eV": -7.8, "upper_mark_eV": -7.4}}, "states_at_the_fermi_level_per_eV_per_atom": 1.1, "mean_states_per_eV_per_atom_in_ranges_from_the_fermi_level": {"−1.5 to 0 eV": 0.78, "−0.3 to 0 eV": 1.07, "0 to 0.3 eV": 0.81, "0 to 1.5 eV": 0.84}, "shares_at_the_fermi_level_percent": {"Nd 5d": 75, "Hg 5d": 2, "the rest": 23}, "states_at_the_fermi_level_per_eV_per_atom_of_its_element": {"Nd 5d": 1.65, "Hg 5d": 0.039}}, "structure": {"cell": {"a": 3.812}, "sites": [["Nd", "1a", 0, 0, 0], ["Hg", "1b", 0.5, 0.5, 0.5]], "relaxed_in": "r²SCAN", "starting_structure": "a measured one from the Crystallography Open Database"}, "ground_state": {"method": "r²SCAN", "program": "our DFT code", "energy_above_hull_meV_per_atom": 0, "magnetic_order_without_4f_moments": "ferromagnetic"}, "notes_on_the_results": {"notes": ["Within 1.5 eV of the Fermi level the density of states, per eV and atom and averaged over about 0.1 eV, is highest (1.27) at +1.45 eV. Within 1.5 eV of the Fermi level it is lowest (0.52) at +0.70 eV.", "The remaining notes are on the crystal's structure and ground state.", "DFT often gives a metal weak moments, outside its 4f shells, that the real one lacks, so this one's may not be real."]}, "run_times": {"this_property": ["Our DFT code, r²SCAN single point with density of states (2 atoms, 9×9×9 k-mesh, 17×17×17 k-mesh for the density of states, spin-polarised): 10 s on 4 vCPUs (AMD EPYC)."]}}